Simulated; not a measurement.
{"formula": "AlP", "space_group": "F-43m", "property": "Raman spectrum", "method": {"name": "harmonic modes at Γ, from force constants, Born charges and Raman tensors by perturbation theory in r²SCAN, with Placzek's formula for a powder's areas at 532 nm and 300 K, off resonance", "program": "The DFT code, with our own scripts for the modes, their symmetries and their areas", "known_error": "In our tests on 40 insulators, half of 110 measured Raman lines were met within 1.4%, and nine in ten within 7%; the line of largest area was the one that is measured strongest in 8 of 10 crystals (whose spectra we took from memory), and no efficiency was set against a measured one."}, "notes": ["Stability away from Γ wasn't calculated.", "The remaining notes are on the crystal's structure and ground state.", "The gap in r²SCAN is typically 20 to 30% too narrow, by our tests."], "values": {"lines_allowed_by_symmetry": 1, "strongest_line_cm-1": 439, "strongest_line_percent_of_area": 100, "strongest_line_efficiency_1e-9_per_cm_per_sr": 210, "total_efficiency_1e-9_per_cm_per_sr": 210, "lines": [{"frequency_cm-1": 439, "symmetry": "T2", "area_percent_of_strongest": 100, "kinetic_energy_and_motion": "Al 53%, P 47%"}], "optical_modes_by_where_symmetry_allows_them": {"Raman and infrared": "T2"}, "mean_electronic_permittivity": 7.33}, "measured": ["Measured: electronic permittivity 7.5 (zinc-blende).", "Measured: electronic permittivity 7.5 (300 K).", "Measured: electronic permittivity 7.56."], "structure": {"cell": {"a": 5.479}, "sites": [["Al", "4a", 0, 0, 0], ["P", "4c", 0.25, 0.25, 0.25]], "relaxed_in": "r²SCAN", "starting_structure": "a measured one from the Crystallography Open Database"}, "ground_state": {"method": "r²SCAN", "program": "dft", "energy_above_hull_meV_per_atom": 0, "magnetic_order": "none"}, "notes_on_the_results": {"notes": ["Polar modes are given at their transverse frequencies, with only the Raman area that is scattered near those. Their longitudinal and oblique waves scatter at other frequencies, up to 500 cm⁻¹, and are left out of the lines, the total and the shares."]}, "run_times": {"this_property": ["r²SCAN DFPT Γ-point phonons, permittivity and Born charges with their ground state (2 atoms, 6×6×6 k-mesh, 6×6×6 k-mesh for the field's response in a reduced basis): 18 s on 4 vCPUs (Intel Xeon).", "r²SCAN DFPT Raman tensors and χ⁽²⁾ with their ground state (2 atoms, 4×4×4 k-mesh, 10×10×10 k-mesh for the field's response in a reduced basis): 63 s on 16 vCPUs (AMD EPYC).", "Together these used 18 vCPU-minutes."]}}